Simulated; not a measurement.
{"formula": "Sc2CoPd", "space_group": "Fm-3m", "property": "magnetocrystalline anisotropy and orbital moments", "method": {"name": "r²SCAN with spin–orbit coupling, in the projected form, by second variation, summed by tetrahedra", "program": "dft", "known_error": "On 20 ferromagnetic metals in our tests, given their measured structures and orders, it had the measured easy direction for 16 and the anisotropy constant within a factor of two for 10, but another order can reverse its sign. r²SCAN has no unique form for spins that can tilt. On 60 random magnets with small cells, in the DFT code but with smearing, older PAW data and coarser k-meshes, the spin–orbit part in its multicollinear form, which we trust less, differed from the projected form's by a median of 21%, and had the other sign for 6. In the projected form, second variation came within 10% of self-consistent runs for 56 of the 58 of those that had both."}, "notes": ["The anisotropy is for 0 K, and includes the dipolar energy. We haven't tested the orbital moments against measurements.", "The remaining notes are on the crystal's structure and ground state.", "r²SCAN puts the magnetic metals Cr, Fe and Co too low in energy beside many of their compounds, so one that has been made can seem unstable, most of all where that element is among its competing phases.", "r²SCAN can give a metal moments that are too large, or that the real one lacks, and can choose the wrong order."], "structure": {"cell": {"a": 6.471}, "sites": [["Sc", "8c", 0.25, 0.25, 0.25], ["Co", "4a", 0, 0, 0], ["Pd", "4b", 0.5, 0.5, 0.5]], "relaxed_in": "r²SCAN", "starting_structure": "a calculated one from the Alexandria database"}, "values": {"anisotropy_constant_MJ_per_m3": -0.24, "anisotropy_energy_meV_per_magnetic_atom": -0.1, "easy_plane_at_right_angles_to": "c", "direction_is_clear_of_the_k_point_error": true, "orbital_moments_μB": {"spins along c": {"Co": 0.053, "Pd": 0.012}, "spins along a": {"Co": 0.055, "Pd": 0.001}}}, "ground_state": {"method": "r²SCAN", "program": "dft", "energy_above_hull_meV_per_atom": 50, "magnetic_order": "antiferromagnetic"}, "notes_on_the_results": {"notes": ["In the calculated order, spins are opposed in 2/3 of the Co–Co pairs at 4.58 Å and in none at 6.47 Å. The real crystal's pattern can be another.", "Spin–orbit coupling is added to the collinear state by second variation. In r²SCAN the spin moments within atomic spheres are Co ±1.54, Pd ±0.04 μB.", "The spins lie in the plane at right angles to c. Along c they cost 0.100 meV per magnetic atom more, so K = −0.236 MJ/m³, to within about 0.038 from the k-points and how they are summed. The order has less symmetry than the crystal, and this is for the domain whose spins are reversed by the shortest step along [011] and kept by that along [110].", "In meV per magnetic atom, the energy along a less that along c is made of −0.088 from spin–orbit coupling in second variation with smearing, −0.008 from removing the smearing and −0.004 from the dipolar fields between the atoms (without a sample's shape). Half the change in each element's spin–orbit energy is Sc −0.007, Co +0.000, Pd −0.077. That splits what two elements cause together equally between them, and would add up to the first part if second order were exact.", "Orbital moments are means over a site's atoms, projected on orthogonalised (Löwdin) atomic orbitals, in second variation, and positive where parallel to the atom's spin.", "The dipolar part is summed over the spin density of the run without spin–orbit coupling. It leaves out each atom's field on itself, taking an atom to be all the points that lie nearest to it.", "In its projected form, r²SCAN sees the spin density only along the direction that is being tested, so a tilt of the spins away from that direction has no exchange field.", "The finest k-mesh has 2,048 points. The directions' energies are summed on it by tetrahedra, which have no smearing but converge more slowly with the k-mesh. The density, the spin and orbital moments and the elements' shares have a Gaussian smearing of 0.1 eV. The PAW data and the cutoff, of 561 eV, are the defaults of the DFT code.", "The remaining notes are on the crystal's structure and ground state.", "The crystal lies 50 meV per atom above another structure of this formula, one from Alexandria in space group P4/mmm."]}, "run_times": {"this_property": ["r²SCAN single point (8 atoms, 256 k-points, spin-polarised): 16 s on 4 vCPUs (Intel Xeon).", "NumPy and SciPy, dipolar sum over the spin density: 4 s on 4 vCPUs (Intel Xeon).", "r²SCAN single point with force-theorem magnetic anisotropy, continued from the converged state (8 atoms, 256 k-points, 2,048-point k-mesh for the non-self-consistent bands, spin-polarised): 2.4 min on 4 vCPUs (Intel Xeon).", "Together these used 11 vCPU-minutes."]}}